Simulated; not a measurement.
{"formula": "LiAc2TaS6", "space_group": "R-3", "property": "Bader charges", "method": {"name": "r²SCAN, with Bader's analysis of the density", "program": "our DFT code", "known_error": "In our tests on over 100 crystals, our DFT code's and VASP's mean charges of an element differed by 0.01 e in the median, and by about 0.3 e at most, in perchlorates, where our DFT code's match a calculation with all the electrons."}, "notes": ["A Bader charge is not an oxidation state: in a salt it's usually smaller, and in an alloy it also counts how the atoms share the space.", "Our own script averages the atoms' charges, and gives any maximum of the density on a bond between two like atoms of a non-metal or metalloid to those atoms.", "The values leave out spin–orbit coupling.", "The remaining notes are on the crystal's structure and ground state.", "The gap in r²SCAN is typically 20 to 30% too narrow, by our tests."], "structure": {"cell": {"a": 6.993, "c": 15.936}, "sites": [["Li", "3a", 0, 0, 0], ["Ac", "6c", 0, 0, 0.2468], ["Ta", "3b", 0, 0, 0.5], ["S", "18f", 0.0123, 0.4285, 0.2521]], "relaxed_in": "r²SCAN", "starting_structure": "a calculated one from the Alexandria database"}, "values": {"mean_charges_e": {"Li": 0.89, "Ac": 2.14, "Ta": 2.28, "S": -1.24}, "mean_basin_volumes_Å3": {"Li": 3.3, "Ac": 24.7, "Ta": 11.5, "S": 26.8}}, "ground_state": {"method": "r²SCAN", "program": "our DFT code", "energy_above_hull_meV_per_atom": 10, "magnetic_order": "none"}, "run_times": {"this_property": ["Our DFT code, r²SCAN single point with Bader charges (10 atoms, 162 k-points): 25 s on 4 vCPUs (Intel Xeon)."]}}